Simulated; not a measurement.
{"formula": "Li3NbO4", "space_group": "P2/c", "property": "point defect", "of": {"defect": "Mn on Li's site", "site": ["Li", "2f", 0.5, 0.8713, 0.25]}, "method": {"name": "DD-RSH-CAM supercell at one k-point, with the atoms held where r²SCAN left them after a search in PBEsol, and corrected for its size", "program": "VASP 6.6.1, with our DFT code for the band gap and the permittivities, and pydefect 0.10.1 for the correction", "known_error": "Only four levels of V to Ni in semiconductors were checked, which were 0.5 eV from measured ones on average and up to 1.2."}, "notes": ["Where Mn has a partly filled d or f shell, its levels are less sure, since its structures and spins come from semilocal functionals, and a hybrid too can misplace such a shell.", "Only the nearest neighbours are listed, so longer bonds may be left out.", "The remaining notes are on the crystal's structure and ground state.", "In a wide-gap oxide of Ti, V, Nb, Ta, Mo or W, the gap in r²SCAN is typically 0 to 15% below the measured edge of absorption, by our tests."], "caution": "Some of these results are doubtful; see the notes after them.", "structure": {"cell": {"a": 5.11, "b": 6.009, "c": 5.109, "beta": 108.78}, "sites": [["Li", "2e", 0, 0.0884, 0.25], ["Li", "2e", 0, 0.6283, 0.25], ["Li", "2f", 0.5, 0.8713, 0.25], ["Nb", "2f", 0.5, 0.3416, 0.25], ["O", "4g", 0.257, 0.136, 0.0172], ["O", "4g", 0.2749, 0.3901, 0.4976]], "relaxed_in": "r²SCAN", "starting_structure": "a calculated one from the Open Quantum Materials Database"}, "values": {"host_band_gap_eV": 7.04, "stable_charges": [3, 2, 1, 0], "further_charges_may_be_stable": true, "transition_levels": [{"charges": "+3/+2", "above_valence_band_eV": 2.02, "below_conduction_band_eV": 5.02}, {"charges": "+2/+1", "above_valence_band_eV": 3.14, "below_conduction_band_eV": 3.9}, {"charges": "+1/0", "above_valence_band_eV": null, "below_conduction_band_eV": null}]}, "ground_state": {"method": "r²SCAN", "program": "our DFT code", "energy_above_hull_meV_per_atom": 6, "magnetic_order": "none"}, "notes_on_the_results": {"notes": ["Charges from +6 to 0 were calculated, in a supercell of 96 atoms whose images lie 9.8 Å apart. There, at one mean-value k-point, away from Γ, VASP relaxed 39 defect structures with PBEsol, and then, with r²SCAN, the best at each charge that the defect held. A relaxation stops, often at its first step in the second functional, once it is predicted to gain under 4 meV more in the first or 8 meV in the second, and that gain is counted. One that runs out of steps may have up to 50 meV left. The size correction (after Kumagai and Oba) uses a static permittivity of 15 to 29 by axis. Of three sites it is on the one that is lowest at a charge of +4, by 0.04 and 0.21 eV in PBEsol. Its other charges were started only there, and on another site its levels may differ.", "VASP then ran DD-RSH-CAM on seven of the defect's structures and on the perfect cell, with the atoms held. Those are the states that were stable in r²SCAN or might become so, with any other spin that lay lowest in PBEsol but that neither of the two could hold, and the hybrid hasn't tested any other charge. The valence-band top is the perfect cell's highest level, moved by r²SCAN's step from its k-point to the true top, and the gap of 7.0 eV is DD-RSH-CAM's by our DFT code. DD-RSH-CAM's share of exact exchange falls from 100% at short range to 26% at long range, which is the inverse of the crystal's electronic permittivity, and is half way between at 0.3 Å. Where a band edge is made of d levels whose shell isn't full, DD-RSH-CAM's gap can be far too wide: by 1 to 3 eV in the monoxides from MnO to NiO (Liu et al., 2020, J. Phys.: Condens. Matter 32, 015502). In our tests it is 0.7 eV too wide in TiO₂, whose shell is empty, and in LiCoO₂, whose cobalt has no moment, it is 6.5 eV where HSE06 gives 4.2.", "The study in r²SCAN has these doubts. At a charge of +4, but for the move of the valence-band top to HSE06's, holes are bound hardly more deeply than in the perfect crystal, if at all, and may lie on the host. So that charge isn't counted. Whether a charge more positive than +3 is stable isn't known, since that turns on an energy that this method can't give. The hybrid ran only on its structures, so a level beside a charge of +4 isn't settled here either.", "As the Fermi level rises through the gap, the defect's charge goes from +3 to +2, then +1, then 0. (+3/+2) lies 2.02 eV above the valence-band top and 5.02 eV below the conduction-band bottom. (+2/+1) lies 3.14 eV above the valence-band top and 3.90 eV below the conduction-band bottom. (+1/0) isn't settled: at a charge of 0, a further electron may well be held like the one before it, but this method can't show by how much. It isn't known whether the defect can turn negative.", "Counting from the valence-band top, the study from r²SCAN's energies, in HSE06's gap of 5.5 eV, has (+4/+3) at 0.03 eV; (+3/+2) at 2.52 eV; (+2/+1) at 3.04 eV; (+1/0) at 5.00 eV. That puts (+4/+3) 5.45 eV, (+3/+2) 2.96 eV, (+2/+1) 2.43 eV and (+1/0) 0.48 eV below HSE06's conduction-band bottom. Not all of that study's levels are settled.", "At a charge of +3, with three unpaired electrons and 90% of the atoms' spin on one Mn, it has 6 O at 1.90 to 1.93 Å, where Li had 6 O at 2.12 Å. At a charge of +2, with four unpaired electrons and 94% of the atoms' spin on one Mn, it has 6 O at 1.94 to 2.19 Å, where Li had 6 O at 2.12 Å. At a charge of +1, with five unpaired electrons and 95% of the atoms' spin on one Mn, it has 6 O at 2.12 to 2.16 Å, where Li had 6 O at 2.12 Å.", "At a charge of +5, DD-RSH-CAM leaves a force of 4.8 eV/Å, net of any in the perfect cell, on an atom of a localised state that misses being stable by 0.19 eV, so that state might gain up to some tenths of an eV by relaxing.", "These further numbers aren't settled. By DD-RSH-CAM's own states, at +6, +5, +4, +3, +2, +1 and 0, (+1/0) lies 2.74 eV inside the conduction band. A level so far inside a band says little of the defect, since one of its two states is then far from the lowest at its charge.", "In r²SCAN another spin lay about as low at a charge of 0. The hybrid may not have been run with that spin, so such a charge may be more stable than it seems here.", "The remaining notes are on the crystal's structure and ground state.", "The crystal lies 6 meV per atom above another structure of this formula, a measured one (COD 2009724) in space group I-43m."]}, "run_times": {"this_property": ["Our DFT code, r²SCAN DFPT permittivity and Born charges with their ground state (16 atoms, 60 k-points, further k-points of its own for the field's response): 8 s on 16 vCPUs (AMD EPYC).", "Our DFT code, RPA@r²SCAN dielectric matrix at one q-point with its ground state (16 atoms, 4 k-points, 1,333 empty bands, 150 eV screening cutoff): 22 s on 16 vCPUs (Intel Xeon).", "Our DFT code, DD-RSH-CAM single point (16 atoms, 45 k-points): 35 s on 16 vCPUs (Intel Xeon).", "Our DFT code, DD-RSH-CAM's screened stand-in single point with band energies (16 atoms, 45 k-points, bands at 6 k-points): 62 s on 16 vCPUs (Intel Xeon).", "Our DFT code, r²SCAN single point (16 atoms, 60 k-points): 5 s on 4 vCPUs (Intel Xeon).", "Our DFT code, HSE06 single point with band energies (16 atoms, 45 k-points, bands at 6 k-points): 29 s on 16 vCPUs (AMD EPYC).", "Our DFT code, r²SCAN single point with band energies (16 atoms, 144 k-points, bands at 4 k-points): 9 s on 4 vCPUs (Intel Xeon).", "Our DFT code, r²SCAN DFPT Γ-point phonons, permittivity and Born charges with their ground state (16 atoms, 60 k-points, further k-points of its own for the field's response): 24 s on 16 vCPUs (AMD EPYC).", "pydefect, finite-size charge corrections, 45 runs: 2 to 5 s each on 4 vCPUs, summing to 1.9 min.", "Its runs, timed or not, include those on the perfect crystal, and the semilocal search for the defect's structures."]}}